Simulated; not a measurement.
{"formula": "BaLa2WO7", "space_group": "P2_1/c", "property": "orbital make-up of the electronic states", "method": {"name": "r²SCAN, with Löwdin's projections of the states", "program": "our DFT code", "known_error": "In our tests on 61 crystals, our DFT code and VASP agreed within 0.05 eV on a centre and 1 point on a share nine times in ten, but another choice of orbitals often changes a share by 10 to 60% of itself, and typically moves a centre by 0.1 eV, or by 0.3 for an early metal's d and 0.7 for a metal's p."}, "notes": ["Our DFT code projects the states on free atoms' orbitals, made orthogonal by Löwdin's method, and our own script averages over energy, so counts and shares are approximate.", "A shell's centre is the mean energy of the middle 80% of its filled states, over all its element's atoms, and its marks are the means around their 10% and 90% points. Its count includes its share of the bonds, so a formally empty shell has one too.", "What a shell has below the lowest energy that is counted, as in the 2s bands of N, O and F, is left out, so its count can be short.", "Energies are from the valence-band top, and states are counted down to −12 eV, or −17 for Ba 5p. A shell may have gaps between its marks, so its centre is a mean and needn't be a level. Weight in a distant band can pull a mark far out, and the centre too.", "The shares of the highest filled and the lowest empty state are means over any states that are degenerate with them. Those within 0.3 eV can differ, since a flatter band nearby can outweigh that state.", "The rest of the states lies in shells that aren't named, such as most elements' outer s, or in no orbital, as between the atoms. Most metals' empty p shells aren't projected on, so their neighbours' counts and shares take in part of that weight.", "The empty d shell of Ba is projected on for the shares, and not for the counts.", "The d shells of Ba and La are wide enough to take in part of the neighbours' states, so their weight in the filled states can be too high.", "The f shell of La is empty in the free atom, so its count is mixed in from other states, and its weight in the filled states depends much on the projection.", "r²SCAN puts the empty f levels of La too low, so their share of the lowest empty states can be too high.", "These states are calculated without spin–orbit coupling, which would split Ba 5p and W 5d.", "The remaining notes are on the crystal's structure and ground state.", "In a wide-gap oxide of Ti, V, Nb, Ta, Mo or W, the gap in r²SCAN is typically 0 to 15% below the measured edge of absorption, by our tests."], "values": {"filled_shells": {"Ba 5p": {"electrons_per_atom": 5.9, "centre_eV": -10.75, "lower_mark_eV": -11.1, "upper_mark_eV": -9.5}, "La 5d": {"electrons_per_atom": 1.1, "centre_eV": -2.23, "lower_mark_eV": -4.2, "upper_mark_eV": -0.8}, "La 4f": {"electrons_per_atom": 0.2, "centre_eV": -1.21, "lower_mark_eV": -3.2, "upper_mark_eV": -0.3}, "W 5d": {"electrons_per_atom": 3.0, "centre_eV": -4.03, "lower_mark_eV": -4.4, "upper_mark_eV": -3.3}, "O 2p": {"electrons_per_atom": 4.9, "centre_eV": -1.85, "lower_mark_eV": -4.1, "upper_mark_eV": -0.4}}, "shares_within_0.3_eV_of_the_valence_band_top_percent": {"O 2p": 91, "La 5d": 2, "La 4f": 2, "Ba 5d": 1, "the rest": 4}, "shares_within_0.3_eV_of_the_conduction_band_bottom_percent": {"W 5d": 57, "O 2p": 22, "La 5d": 8, "Ba 5d": 5, "La 4f": 4, "the rest": 4}, "shares_of_the_highest_filled_state_percent": {"O 2p": 92, "La 5d": 2, "La 4f": 1, "W 5d": 1, "Ba 5d": 1, "the rest": 4}, "shares_of_the_lowest_empty_state_percent": {"W 5d": 56, "O 2p": 19, "La 5d": 11, "Ba 5d": 6, "La 4f": 3, "the rest": 5}}, "structure": {"cell": {"a": 8.906, "b": 5.84, "c": 12.881, "beta": 105.07}, "sites": [["Ba", "4e", 0.0176, 0.0174, 0.3654], ["La", "4e", 0.3042, 0.5127, 0.4162], ["La", "4e", 0.4333, 0.0176, 0.6319], ["W", "4e", 0.2182, 0.0264, 0.1616], ["O", "4e", 0.0045, 0.0263, 0.1572], ["O", "4e", 0.1931, 0.2383, 0.0418], ["O", "4e", 0.2051, 0.7305, 0.5692], ["O", "4e", 0.2423, 0.189, 0.7479], ["O", "4e", 0.2648, 0.6457, 0.7927], ["O", "4e", 0.4425, 0.0471, 0.1784], ["O", "4e", 0.4949, 0.2381, 0.4901]], "relaxed_in": "r²SCAN", "starting_structure": "a calculated one from the Materials Project"}, "ground_state": {"method": "r²SCAN", "program": "our DFT code", "energy_above_hull_meV_per_atom": 0, "magnetic_order": "none"}, "notes_on_the_results": {"notes": ["The highest energy at which Ba 5p holds most of the states is −10.31 eV, and the next band begins 5.75 eV above that.", "The remaining notes are on the crystal's structure and ground state.", "The crystal's relaxation began in space group Pc with 44 atoms in the primitive cell, and ended within 0.03 Å of the higher symmetry of space group P2_1/c."]}, "run_times": {"this_property": ["Our DFT code, r²SCAN single point with density of states, 2 runs (44 atoms, 45 k-points, 350-point k-mesh for the density of states): 2.5 to 2.7 min each on 16 vCPUs (AMD EPYC).", "Of these, the runs added for the analysis of the shells (methods run: r²SCAN) used 41 vCPU-minutes.", "Of these, the runs added for the analysis of the band edges (methods run: r²SCAN) used 44 vCPU-minutes.", "A calculation may also rest on runs that weren't added for it."]}}